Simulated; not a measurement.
{"formula": "Tl2CaPaS4", "space_group": "P2/m", "property": "plasma frequency and Fermi velocity", "method": {"name": "r²SCAN+rVV10", "program": "The DFT code and BoltzTraP2 26.3.1", "known_error": "In our tests on 28 metals, its plasma frequencies missed the measured ones by 13% in the median and were mostly too high, most of all in the magnets Fe and FeSn, at 1.7 and 2.6 times the measured."}, "notes": ["BoltzTraP2 interpolated the bands from 1017 irreducible k-points. The sums over the Fermi surface are at 300 K, without spin–orbit coupling. The plasma frequency is Drude's, unscreened. All electrons are taken to have one mean free path λ, which isn't calculated. Correlations that make electrons heavier are left out.", "In reality an actinide's 5f bands are much changed by spin–orbit coupling and by correlation, which are left out, so these figures are only a rough guide wherever those bands reach the Fermi level.", "These are the figures of the magnetic order that is given, and can change much with that order.", "The remaining notes are on the crystal's structure and ground state.", "Few compounds of Pa have been made, so a missing competing phase is likelier than usual.", "A partly filled 5f shell has several states in r²SCAN, and a calculation can end in one that is up to 0.1 eV per atom above the lowest, with another gap and another ranking of the magnetic orders.", "r²SCAN puts the filled 5f levels of protactinium too high and the empty ones too low, which can close a gap.", "r²SCAN+rVV10 can give a metal moments that are too large, or that the real one lacks, and can choose the wrong order."], "caution": "Some of these results are doubtful; see the notes after them.", "values": {"plasma_frequency_eV": 1.17, "rms_fermi_velocity_1e5_m_per_s": 2.6, "resistivity_times_mean_free_path_1e-16_ohm_m2": 111, "lowest_plasma_frequency_eV": 0.08, "highest_plasma_frequency_eV": 1.91, "resistivity_times_mean_free_path_along_best_axis_1e-16_ohm_m2": 47.2, "resistivity_times_mean_free_path_along_worst_axis_1e-16_ohm_m2": null}, "structure": {"cell": {"a": 7.023, "b": 4.032, "c": 7.813, "beta": 107.08}, "sites": [["Tl", "1a", 0, 0, 0], ["Tl", "1e", 0.5, 0.5, 0], ["Ca", "1f", 0, 0.5, 0.5], ["Pa", "1g", 0.5, 0, 0.5], ["S", "2m", 0.2485, 0, 0.7004], ["S", "2n", 0.2741, 0.5, 0.2964]], "relaxed_in": "r²SCAN+rVV10", "starting_structure": "a calculated one from the Alexandria database"}, "ground_state": {"method": "r²SCAN+rVV10", "program": "dft", "energy_above_hull_meV_per_atom": 30, "magnetic_order": "antiferromagnetic", "kind_of_order_is_decided_in_this_method": false}, "notes_on_the_results": {"notes": ["The plasma frequency is 1.91 eV along b, 0.64 along a and 0.08 normal to the ab plane, with a root mean square of 1.17. On their own k-mesh, these sums have 0.20 states per eV and atom at the Fermi level.", "The resistivity times λ is 47.2 × 10⁻¹⁶ Ω m² along b, 175 along a and 9800 normal to the ab plane, with a harmonic mean of 111. A product of over 999 isn't given as a value, since it is only rough, and the k-mesh's noise can make it far too low.", "A plasma frequency under 0.2 eV may be mostly the k-mesh's noise.", "In this method it has few carriers, whose number rests on a slight overlap of the bands, so these figures are only rough.", "The remaining notes are on the crystal's structure and ground state.", "The ground state's moments on protactinium are the spins alone, without the orbital moments that spin–orbit coupling brings. The real moments on protactinium, and their order, may be quite different, or they may vanish.", "The magnetic order is undecided, since the lowest states are too close to rank with confidence.", "Spin–orbit coupling takes the ground state's density of states at the Fermi level from 0.23 to 0.50 per eV per atom."]}, "run_times": {"this_property": ["r²SCAN+rVV10 single point with band energies, 8 runs (16 atoms, 216 k-points, spin-polarised): from 46 s (bands at 154 k-points) to 2.0 min (bands at 509 k-points) on 16 vCPUs (Intel Xeon), summing to 9.7 min.", "BoltzTraP2, band interpolation and Boltzmann transport, 4 runs (16 atoms, 14 bands): from 2 s (52 irreducible k-points) to 7 s (1,017 irreducible k-points) on 4 vCPUs (Intel Xeon), summing to 14 s.", "Together these used 2.6 vCPU-hours."]}}